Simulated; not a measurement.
{"formula": "Ba4N2HI", "space_group": "R-3m", "property": "effective masses", "method": {"name": "r²SCAN+rVV10 without spin–orbit coupling or phonons, as the bare bands' conductivity masses, averaged over each edge's carriers at 300 K", "program": "The DFT code and BoltzTraP2 26.3.1", "known_error": "In our tests against HSE06 with spin–orbit coupling, r²SCAN's mean masses were 8% off for the electrons of 12 semiconductors and 13% off for the holes of nine, which were mostly too light."}, "notes": ["A carrier's mass is the harmonic mean over directions.", "The distance to the next band is the least at one k-point, among the states within 0.1 eV of the edge.", "Spin–orbit coupling on its heavy atoms can change the masses markedly.", "Coordinates of k are in the reciprocal axes of the conventional cell.", "The remaining notes are on the crystal's structure and ground state.", "The gap in r²SCAN+rVV10 is typically 20 to 30% too narrow, by our tests."], "structure": {"cell": {"a": 4.089, "c": 45.3}, "sites": [["Ba", "6c", 0, 0, 0.1063], ["Ba", "6c", 0, 0, 0.3748], ["N", "6c", 0, 0, 0.2593], ["H", "3a", 0, 0, 0], ["I", "3b", 0, 0, 0.5]], "relaxed_in": "r²SCAN+rVV10", "starting_structure": "a calculated one, made by putting other elements into a structure from the Materials Project or the Crystallography Open Database and relaxing it with the learned potential PET-OMat"}, "values": {"electron_mass_mₑ": 0.77, "electron_masses_by_direction_mₑ": {"in the ab plane": 0.68, "along c": 1.0}, "electron_density_of_states_mass_mₑ": 1.7, "effective_density_of_conduction_states_at_300_K_per_cm3": 5.6e+19, "conduction_bottom_at": "zone-boundary point k = (0, 0.5, 1)", "distance_to_the_next_conduction_band_eV": 0.16, "hole_mass_mₑ": 1.9, "hole_masses_by_direction_mₑ": {"in the ab plane": 1.7, "along c": 2.2}, "hole_density_of_states_mass_mₑ": 5.0, "effective_density_of_valence_states_at_300_K_per_cm3": 2.8e+20, "valence_top_at": "zone-boundary point k = (0.5, 0, 0.5)", "distance_to_the_next_valence_band_eV": 0.03}, "ground_state": {"method": "r²SCAN+rVV10", "program": "dft", "energy_above_hull_meV_per_atom": 16, "magnetic_order": "none"}, "run_times": {"this_property": ["r²SCAN+rVV10 single point with band energies, 2 runs (8 atoms, 49 k-points): 5 s (bands at 30 k-points) and 5 s (bands at 27 k-points) on 4 vCPUs (AMD EPYC).", "r²SCAN+rVV10 single point with band energies, 4 runs (8 atoms, 49 k-points): from 8 s (bands at 148 k-points) to 13 s (bands at 320 k-points) on 16 vCPUs (Intel Xeon), summing to 42 s.", "BoltzTraP2, band interpolation and Boltzmann transport (8 atoms, 8 bands, 435 irreducible k-points): 14 s on 4 vCPUs (AMD EPYC).", "Together these used 13 vCPU-minutes."]}}